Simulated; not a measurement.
{"formula": "Cs3Na2HgF9", "space_group": "P-3m1", "property": "Bader charges", "method": {"name": "r²SCAN, with Bader's analysis of the density", "program": "our DFT code", "known_error": "In our tests on over 100 crystals, our DFT code's and VASP's mean charges of an element differed by 0.01 e in the median, and by about 0.3 e at most, in perchlorates, where our DFT code's match a calculation with all the electrons."}, "notes": ["Sites are numbered by element in the order of the structure's list, and are given only where an element's atoms differ by 0.05 e or more.", "A Bader charge is not an oxidation state: in a salt it's usually smaller, and in an alloy it also counts how the atoms share the space.", "Our own script averages the atoms' charges, and gives any maximum of the density on a bond between two like atoms of a non-metal or metalloid to those atoms.", "Electrons between the atoms, as in an electride, count as an atom's unless the density has a maximum there.", "The values leave out spin–orbit coupling.", "The remaining notes are on the crystal's structure and ground state.", "Without a U, r²SCAN can turn an insulating oxide or halide with moments into a metal.", "r²SCAN can give a metal moments that are too large, or that the real one lacks, and can choose the wrong order."], "caution": "The crystal's structure or ground state is in some doubt; see the notes after the results.", "values": {"mean_charges_e": {"Cs": 0.92, "Na": 0.9, "Hg": 1.71, "F": -0.7}, "charges_of_unlike_sites_e": {"F1": -0.81, "F2": -0.64}, "mean_basin_volumes_Å3": {"Cs": 32.7, "Na": 8.2, "Hg": 14.1, "F": 16.0}}, "structure": {"cell": {"a": 6.349, "c": 7.807}, "sites": [["Cs", "1a", 0, 0, 0], ["Cs", "2d", "1/3", "2/3", 0.3016], ["Na", "2d", "1/3", "2/3", 0.843], ["Hg", "1b", 0, 0, 0.5], ["F", "3e", 0.5, 0, 0], ["F", "6i", 0.1579, 0.8421, 0.6537]], "relaxed_in": "r²SCAN", "starting_structure": "a calculated one from the Alexandria database"}, "ground_state": {"method": "r²SCAN", "program": "our DFT code", "energy_above_hull_meV_per_atom": 10, "magnetic_order": "ferromagnetic"}, "notes_on_the_results": {"notes": ["The remaining notes are on the crystal's structure and ground state.", "The Hg ions lie on a symmetry axis and, by a rough count from the net moment, may have their d level partly filled. Uniform strains that split it led to no clearly lower state, but no run started from a Jahn–Teller distortion that alternates from ion to ion. So r²SCAN could have missed a gap that needs such a distortion, or an order of the orbitals or charges.", "The ground state's Fermi level lies about 0.2 eV below a gap of about 4.5 eV, with 2 holes between them for every 15 atoms."]}, "run_times": {"this_property": ["Our DFT code, r²SCAN single point with Bader charges (15 atoms, 8×8×8 k-mesh, spin-polarised): 48 s on 16 vCPUs (Intel Xeon)."]}}